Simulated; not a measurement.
{"formula": "WPd6Pt", "space_group": "Amm2", "property": "plasma frequency and Fermi velocity", "method": {"name": "r²SCAN", "program": "The DFT code and BoltzTraP2 26.3.1", "known_error": "In our tests on 28 metals, its plasma frequencies missed the measured ones by 13% in the median and were mostly too high, most of all in the magnets Fe and FeSn, at 1.7 and 2.6 times the measured."}, "notes": ["BoltzTraP2 interpolated the bands from 744 irreducible k-points. The sums over the Fermi surface are at 300 K, without spin–orbit coupling. The plasma frequency is Drude's, unscreened. All electrons are taken to have one mean free path λ, which isn't calculated. Correlations that make electrons heavier are left out."], "structure": {"cell": {"a": 4.471, "b": 5.528, "c": 9.657}, "sites": [["W", "2a", 0, 0, 0], ["Pd", "2a", 0, 0, 0.4972], ["Pd", "2b", 0.5, 0, 0.3357], ["Pd", "4d", 0, 0.2489, 0.2472], ["Pd", "4e", 0.5, 0.2472, 0.0853], ["Pt", "2b", 0.5, 0, 0.8416]], "relaxed_in": "r²SCAN", "starting_structure": "a calculated one from the Alexandria database"}, "values": {"plasma_frequency_eV": 3.07, "rms_fermi_velocity_1e5_m_per_s": 2.83, "resistivity_times_mean_free_path_1e-16_ohm_m2": 17.4, "lowest_plasma_frequency_eV": 2.42, "highest_plasma_frequency_eV": 3.7, "resistivity_times_mean_free_path_along_best_axis_1e-16_ohm_m2": 12.5, "resistivity_times_mean_free_path_along_worst_axis_1e-16_ohm_m2": 23.3}, "ground_state": {"method": "r²SCAN", "program": "dft", "energy_above_hull_meV_per_atom": 82, "magnetic_order": "none"}, "notes_on_the_results": {"notes": ["The plasma frequency is 3.70 eV along b, 2.95 along c and 2.42 along a, with a root mean square of 3.07. On their own k-mesh, these sums have 0.67 states per eV and atom at the Fermi level.", "The resistivity times λ is 12.5 × 10⁻¹⁶ Ω m² along b, 20.3 along c and 23.3 along a, with a harmonic mean of 17.4."]}, "run_times": {"this_property": ["r²SCAN single point with band energies (8 atoms, 360 k-points, bands at 115 k-points): 59 s on 4 vCPUs (Intel Xeon).", "r²SCAN single point with band energies, 4 runs (8 atoms, 360 k-points): from 13 s to 25 s (both of those: bands at 320 k-points) on 16 vCPUs, summing to 85 s.", "BoltzTraP2, band interpolation and Boltzmann transport, 3 runs (8 atoms, 10 bands): from 5 s (115 irreducible k-points) to 6 s (744 irreducible k-points) on 4 vCPUs, summing to 17 s.", "Together these used 28 vCPU-minutes."]}}